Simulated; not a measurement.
{"formula": "La2Ni16In", "space_group": "R3m", "property": "magnetocrystalline anisotropy and orbital moments", "method": {"name": "r²SCAN with spin–orbit coupling, in the projected form, by second variation, summed by tetrahedra, without the spins' canting", "program": "dft", "known_error": "On 20 ferromagnetic metals in our tests, given their measured structures and orders, it had the measured easy direction for 16 and the anisotropy constant within a factor of two for 10, but another order can reverse its sign. r²SCAN has no unique form for spins that can tilt. On 60 random magnets with small cells, in the DFT code but with smearing, older PAW data and coarser k-meshes, the spin–orbit part in its multicollinear form, which we trust less, differed from the projected form's by a median of 21%, and had the other sign for 6."}, "notes": ["The anisotropy field is 2K/M, the magnetic hardness is √(K/μ₀M²), and the bound on the energy product is for a coercivity as large as that field.", "The anisotropy is for 0 K, and includes the dipolar energy. We haven't tested the orbital moments against measurements.", "An element's sites are numbered as they come in the structure.", "The remaining notes are on the crystal's structure and ground state.", "r²SCAN can give a metal moments that are too large, or that the real one lacks, and can choose the wrong order."], "structure": {"cell": {"a": 8.417, "c": 12.215}, "sites": [["La", "3a", 0, 0, 0], ["La", "3a", 0, 0, 0.3075], ["Ni", "3a", 0, 0, 0.5382], ["Ni", "9b", 0.164, 0.836, 0.4833], ["Ni", "9b", 0.1665, 0.8335, 0.8261], ["Ni", "9b", 0.169, 0.831, 0.141], ["Ni", "18c", -0.0002, 0.2967, 0.6482], ["In", "3a", 0, 0, 0.7389]], "relaxed_in": "r²SCAN", "starting_structure": "a calculated one from the Alexandria database"}, "values": {"anisotropy_constant_MJ_per_m3": 0.43, "anisotropy_energy_meV_per_magnetic_atom": 0.042, "easy_axis": "c", "direction_is_clear_of_the_k_point_error": true, "anisotropy_field_T": 3.7, "magnetic_hardness_parameter": 2.52, "bound_on_the_energy_product_kJ_per_m3": 17, "spin_magnetisation_T": 0.29, "orbital_moments_μB": {"spins along c": {"La1": -0.01, "La2": -0.009, "Ni1": 0.046, "Ni2": 0.037, "Ni3": 0.036, "Ni4": 0.035, "Ni5": 0.037}, "spins along a": {"La1": -0.008, "La2": -0.008, "Ni1": 0.025, "Ni2": 0.033, "Ni3": 0.03, "Ni4": 0.035, "Ni5": 0.042}}}, "ground_state": {"method": "r²SCAN", "program": "dft", "energy_above_hull_meV_per_atom": 41, "magnetic_order": "ferromagnetic"}, "notes_on_the_results": {"notes": ["Spin–orbit coupling is added to the collinear state by second variation. In r²SCAN the spin moments within atomic spheres are La1 −0.10, La2 −0.08, Ni1 0.35, Ni2 0.49, Ni3 0.46, Ni4 0.50, Ni5 0.49 μB.", "The easy axis is c. Spins at right angles to it, along a, cost 0.042 meV per magnetic atom more, so K = 0.43 MJ/m³, to within about 0.04 from the k-points and how they are summed.", "In meV per magnetic atom, the energy along a less that along c is made of +0.049 from spin–orbit coupling in second variation with smearing, −0.007 from removing the smearing and +0.001 from the dipolar fields between the atoms (without a sample's shape). Half the change in each element's spin–orbit energy is La +0.006, Ni +0.041, In +0.000. That splits what two elements cause together equally between them, and would add up to the first part if second order were exact.", "Orbital moments are means over a site's atoms, projected on orthogonalised (Löwdin) atomic orbitals, in second variation, and positive where parallel to the atom's spin.", "The dipolar part is summed over the spin density of the run without spin–orbit coupling. It leaves out each atom's field on itself, taking an atom to be all the points that lie nearest to it.", "In its projected form, r²SCAN sees the spin density only along the direction that is being tested, so a tilt of the spins away from that direction has no exchange field. Symmetry lets the spins cant when they lie along some of these directions. The projected form leaves out the energy of that canting, which can exceed the whole anisotropy, and reverse its sign.", "The finest k-mesh has 1,400 points. The directions' energies are summed on it by tetrahedra, which have no smearing but converge more slowly with the k-mesh. The density, the spin and orbital moments and the elements' shares have a Gaussian smearing of 0.1 eV. The PAW data and the cutoff, of 528 eV, are the defaults of the DFT code."]}, "run_times": {"this_property": ["r²SCAN single point (19 atoms, 175 k-points, spin-polarised): 60 s on 8 vCPUs (Intel Xeon).", "NumPy and SciPy, dipolar sum over the spin density: 12 s on 8 vCPUs (Intel Xeon).", "r²SCAN single point with force-theorem magnetic anisotropy, continued from the converged state (19 atoms, 175 k-points, 1,400-point k-mesh for the non-self-consistent bands, spin-polarised): 14 min on 8 vCPUs (Intel Xeon).", "Together these used 2.0 vCPU-hours."]}}